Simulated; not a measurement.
{"material": "amorphous SiO₂/largely crystalline HfO₂ with an oxide layer of 75% Tc and 25% Na", "family": "dipole layers between amorphous silica and largely crystalline hafnia", "design": {"dopant": "Na", "codopant": "Tc", "share": 75}, "added_cations_1e14_per_cm2": {"Na": 1.81, "Tc": 5.44}, "method": "Learned potentials made this structure. NEP89 quenched the two films, and PET-MAD relaxed them, and then, with every mass set to 25 u, melted the middle of the stack at 5000 K, held it at 3200 K for 4.5 ps, cooled it to 1400 K in 9 ps and then to 100 K, and relaxed it. r²SCAN at 500 eV (PAW, Γ point, dipole correction) then relaxed it for up to 12 steps, towards 0.12 eV/Å. Atoms tagged 0 stayed where the potentials put them, and those tagged 2 moved as one body. The undoped stacks' and crystalline oxides' values were calculated beforehand in the DFT code, with the same PAW files. A threshold shift is the vacuum step of a blank, which is the same stack with a layer of HfO₂, less this stack's. In trials with Tc alone, no chain of bonds joined the silica to the hafnia in 8 of 11 cells. The shift of such a cell is that of two separate faces with the oxide between them, and not of a bonded gate stack.", "check_against_measurements": "This method missed its check: for six elements, differences between mean shifts were 0.32 V off, where 0.25 was allowed and predicting no change gives 0.44. That supports a large change's direction, and not its size. The other quantities are unchecked. No measured shift was compared for Na. No measured shift was compared for Tc.", "limits": "There is no silicon channel, gate metal or fixed charge, and the layer was put at the interface by hand. The potentials have no explicit long-range electrostatics. PET-MAD's energies favour large dipoles more than r²SCAN's do, so it probably exaggerates differences between layers. The slab's free faces can set its gap. The melt's height is fixed by an assumed volume for each oxide, which the added thickness mostly repeats.", "note": "This is one small glass. Its step scatters from glass to glass by 0.6 to 1.2 V, depending on the layer, so only the mean of many is a prediction. A state's shares are as the DFT code divides it among the atoms, and another division would give other shares.", "zero_of_the_shifts": "The blank only adds HfO₂ to HfO₂, which should shift nothing, yet its vacuum step lies 0.26 ± 0.05 V from that of the stack with no layer, for an unknown cause. So the zero of these shifts is unsure by about that much, and those from the blank were mostly more negative than the measured ones.", "r2SCAN": {"vacuum_step_hafnia_less_silica_eV": -1.494, "slab_gap_eV": 1.86, "highest_filled_state_shares": {"Si": 0.0, "O": 0.94, "Hf": 0.06, "Tc": 0.0, "Na": 0.0}, "lowest_empty_state_shares": {"Si": 0.0, "O": 0.49, "Hf": 0.02, "Tc": 0.49, "Na": 0.0}, "threshold_shift_V": 0.333, "largest_force_left_eV_per_angstrom": 0.105, "dopants": {"Na": {"effective_coordination_number": 4.19, "oxygen_bond_angstrom": 2.365, "share_of_its_oxygens_on_Si": 0.0, "share_of_its_oxygens_on_Hf": 0.5}, "Tc": {"effective_coordination_number": 3.91, "oxygen_bond_angstrom": 1.712, "share_of_its_oxygens_on_Si": 0.0, "share_of_its_oxygens_on_Hf": 0.42}}, "Si_O_Si_bridges": 48, "oxygens_on_one_Si": 0, "O_O_bonds": 0}, "structure_from_the_learned_potentials": {"cell_angstrom": [10.5, 10.5, 32.0], "elements": "Si Si O O Si O Si O Si Si O O O O O O Si O O Si O O Si O O O O O Si O O O O Si O O Si Si O O Si O Si Si O O Si Si O O O O O O Si O O O O O O O Si O O Si O Si Si O O Si O O O O O O Hf O Hf O O O Hf O O O O O O O Hf O O Hf O O O Hf O Hf Hf Hf Hf O Hf O Hf Hf O Hf O O O O O Hf O O Hf Hf O O Hf Hf O O O O O O O O O Hf Hf O O O Hf O Hf Hf O O Tc O O O O O O O O O Tc O Tc O O O Na O Tc Na O Tc Tc O O O O O", "tags": "010100001110000111011110010011111110011000011100010101100011100111101110222111122111211111221222111121221221211221212112212121111211122211211112111111111111111111111111111111", "positions_angstrom": [[4.026, 0.804, 6.307], [7.978, 3.745, 11.981], [7.85, 9.579, 5.461], [7.709, 6.682, 10.098], [6.425, 9.243, 6.218], [7.815, 1.216, 8.674], [9.622, 6.257, 6.136], [5.628, 2.714, 8.954], [4.75, 7.8, 10.936], [2.684, 2.6, 10.635], [1.185, 5.488, 11.842], [0.784, 2.546, 5.616], [5.471, 4.987, 5.667], [0.204, 5.222, 5.435], [9.85, 6.064, 7.755], [5.303, 7.606, 9.42], [6.919, 2.093, 9.723], [1.776, 10.087, 9.836], [6.724, 6.075, 7.728], [6.381, 6.412, 9.227], [10.363, 4.4, 9.874], [3.553, 3.92, 10.344], [0.36, 4.149, 11.412], [9.876, 7.841, 5.789], [8.093, 5.905, 5.626], [4.438, 9.37, 11.079], [2.8, 4.302, 5.555], [1.184, 4.244, 7.628], [7.467, 6.801, 11.711], [6.385, 1.126, 10.893], [1.534, 6.297, 9.345], [2.184, 2.092, 9.203], [7.164, 2.605, 12.833], [4.726, 4.03, 9.236], [5.681, 5.126, 9.893], [3.598, 0.368, 7.84], [8.024, 10.09, 8.584], [1.867, 6.639, 10.911], [5.945, 7.359, 11.962], [4.524, 2.376, 6.151], [1.084, 0.961, 5.919], [5.212, 10.276, 5.834], [9.383, 9.387, 6.03], [8.732, 9.487, 11.646], [9.577, 3.736, 12.29], [3.675, 1.502, 11.229], [1.238, 4.073, 6.016], [2.177, 0.593, 8.629], [4.113, 4.438, 7.808], [5.148, 0.473, 13.02], [6.049, 7.687, 5.82], [3.448, 6.863, 11.176], [2.629, 0.649, 5.438], [8.254, 9.532, 10.084], [6.645, 1.052, 12.52], [6.734, 9.429, 7.82], [9.28, 9.691, 7.636], [1.032, 0.646, 7.507], [7.764, 3.301, 10.419], [1.409, 2.918, 11.556], [1.158, 8.016, 11.321], [10.432, 10.447, 5.337], [4.257, 4.004, 6.25], [7.834, 10.44, 12.602], [7.56, 5.294, 12.324], [1.28, 9.612, 11.333], [10.264, 10.066, 11.704], [0.467, 5.274, 8.648], [3.928, 0.11, 11.981], [8.536, 7.943, 12.185], [2.409, 10.133, 12.417], [6.55, 6.152, 6.133], [5.517, 9.784, 25.851], [7.982, 8.365, 24.508], [2.967, 9.908, 25.964], [9.783, 3.664, 18.487], [5.653, 7.135, 17.067], [0.227, 0.897, 24.006], [2.566, 1.349, 21.26], [10.49, 9.936, 26.007], [9.818, 1.362, 25.654], [9.611, 7.256, 20.68], [0.158, 4.845, 23.86], [7.684, 6.484, 22.545], [9.585, 4.699, 25.521], [1.421, 6.666, 22.181], [6.079, 8.058, 20.764], [0.588, 1.14, 20.278], [4.044, 4.703, 20.212], [1.322, 2.526, 22.333], [3.078, 6.566, 25.892], [8.007, 4.513, 24.337], [5.813, 1.386, 21.739], [0.582, 3.024, 25.8], [8.451, 6.391, 25.982], [6.738, 9.97, 24.281], [4.705, 1.436, 16.639], [5.596, 3.509, 15.125], [5.432, 5.022, 23.897], [2.663, 6.089, 20.545], [5.546, 1.309, 24.045], [4.512, 8.452, 21.778], [4.222, 8.248, 25.402], [1.911, 3.02, 24.275], [0.848, 2.295, 18.654], [2.734, 8.275, 23.988], [1.623, 9.971, 24.358], [2.404, 5.958, 15.643], [4.273, 1.062, 25.655], [9.819, 5.653, 19.329], [8.304, 4.734, 20.302], [9.644, 8.04, 25.559], [0.391, 6.451, 25.863], [9.49, 9.637, 21.863], [2.812, 4.813, 24.047], [4.084, 2.627, 22.03], [5.799, 1.752, 26.663], [4.847, 4.483, 22.004], [8.112, 9.188, 19.54], [8.669, 2.971, 26.363], [6.948, 6.34, 24.464], [7.945, 8.238, 21.469], [8.057, 0.881, 24.933], [6.596, 3.444, 22.134], [4.341, 4.949, 25.556], [7.88, 2.96, 19.206], [1.567, 10.166, 22.216], [4.264, 0.066, 21.477], [0.965, 1.052, 17.118], [3.498, 3.026, 25.725], [0.244, 8.238, 23.909], [5.379, 8.372, 23.662], [6.256, 1.94, 19.886], [5.57, 6.778, 25.838], [2.752, 1.157, 24.133], [1.705, 6.475, 24.293], [10.057, 1.182, 22.047], [7.262, 2.55, 17.153], [6.03, 4.304, 26.342], [2.762, 8.21, 20.688], [0.704, 8.423, 21.508], [0.692, 9.945, 14.73], [8.49, 4.081, 22.304], [6.859, 2.818, 25.423], [9.61, 1.662, 15.005], [8.215, 6.708, 18.204], [6.88, 5.987, 17.349], [1.914, 3.789, 17.377], [1.823, 1.932, 14.529], [9.147, 2.552, 23.321], [0.287, 6.187, 17.496], [8.959, 1.154, 18.49], [9.401, 9.274, 17.055], [8.772, 2.354, 20.942], [1.94, 8.607, 16.759], [0.817, 8.862, 19.298], [0.638, 1.019, 15.308], [3.563, 9.637, 18.54], [6.108, 2.114, 15.907], [1.024, 5.068, 20.045], [6.79, 1.001, 14.804], [6.918, 10.211, 22.259], [4.754, 9.537, 16.394], [2.848, 6.83, 18.554], [2.297, 8.512, 18.395], [4.391, 3.16, 18.558], [6.396, 4.614, 18.342], [1.205, 5.101, 16.438], [8.329, 10.059, 18.074], [6.817, 10.148, 17.296], [7.482, 5.431, 15.886], [4.112, 6.426, 22.044], [0.162, 4.479, 15.289], [2.674, 2.158, 19.459]]}, "structure_after_r2SCAN": {"cell_angstrom": [10.5, 10.5, 32.0], "elements": "Si Si O O Si O Si O Si Si O O O O O O Si O O Si O O Si O O O O O Si O O O O Si O O Si Si O O Si O Si Si O O Si Si O O O O O O Si O O O O O O O Si O O Si O Si Si O O Si O O O O O O Hf O Hf O O O Hf O O O O O O O Hf O O Hf O O O Hf O Hf Hf Hf Hf O Hf O Hf Hf O Hf O O O O O Hf O O Hf Hf O O Hf Hf O O O O O O O O O Hf Hf O O O Hf O Hf Hf O O Tc O O O O O O O O O Tc O Tc O O O Na O Tc Na O Tc Tc O O O O O", "tags": "010100001110000111011110010011111110011000011100010101100011100111101110222111122111211111221222111121221221211221212112212121111211122211211112111111111111111111111111111111", "positions_angstrom": [[4.026, 0.804, 6.307], [7.986, 3.73, 11.996], [7.85, 9.579, 5.461], [7.712, 6.67, 10.107], [6.425, 9.243, 6.218], [7.815, 1.216, 8.674], [9.622, 6.257, 6.136], [5.628, 2.714, 8.954], [4.76, 7.794, 10.96], [2.697, 2.593, 10.65], [1.188, 5.488, 11.839], [0.784, 2.546, 5.616], [5.471, 4.987, 5.667], [0.204, 5.222, 5.435], [9.85, 6.064, 7.755], [5.32, 7.62, 9.443], [6.923, 2.1, 9.704], [1.789, 10.091, 9.85], [6.724, 6.075, 7.728], [6.384, 6.414, 9.228], [10.369, 4.395, 9.877], [3.562, 3.911, 10.348], [0.369, 4.144, 11.412], [9.876, 7.841, 5.789], [8.093, 5.905, 5.626], [4.456, 9.361, 11.157], [2.8, 4.302, 5.555], [1.184, 4.244, 7.628], [7.476, 6.789, 11.718], [6.377, 1.111, 10.851], [1.533, 6.297, 9.348], [2.195, 2.084, 9.22], [7.178, 2.57, 12.851], [4.725, 4.03, 9.234], [5.678, 5.13, 9.888], [3.598, 0.368, 7.84], [8.024, 10.09, 8.584], [1.874, 6.638, 10.911], [5.955, 7.34, 11.978], [4.524, 2.376, 6.151], [1.084, 0.961, 5.919], [5.212, 10.276, 5.834], [9.383, 9.387, 6.03], [8.737, 9.483, 11.648], [9.586, 3.725, 12.295], [3.685, 1.501, 11.263], [1.238, 4.073, 6.016], [2.177, 0.593, 8.629], [4.113, 4.438, 7.808], [5.19, 0.513, 13.044], [6.049, 7.687, 5.82], [3.458, 6.854, 11.171], [2.629, 0.649, 5.438], [8.254, 9.537, 10.089], [6.651, 1.051, 12.45], [6.734, 9.429, 7.82], [9.28, 9.691, 7.636], [1.032, 0.646, 7.507], [7.761, 3.287, 10.437], [1.421, 2.917, 11.569], [1.184, 8.022, 11.332], [10.432, 10.447, 5.337], [4.257, 4.004, 6.25], [7.827, 10.44, 12.604], [7.568, 5.28, 12.332], [1.292, 9.618, 11.346], [10.268, 10.054, 11.721], [0.467, 5.274, 8.648], [3.94, 0.117, 12.031], [8.538, 7.94, 12.19], [2.408, 10.15, 12.443], [6.55, 6.152, 6.133], [5.737, 9.803, 26.188], [8.203, 8.384, 24.845], [3.188, 9.927, 26.301], [9.984, 3.665, 18.854], [5.74, 7.229, 17.678], [0.454, 0.917, 24.348], [2.769, 1.364, 21.589], [10.71, 9.955, 26.344], [10.039, 1.38, 25.991], [9.824, 7.262, 21.038], [0.402, 4.862, 24.22], [7.89, 6.503, 22.88], [9.806, 4.718, 25.858], [1.643, 6.667, 22.528], [6.282, 8.102, 21.108], [0.79, 1.169, 20.614], [4.244, 4.715, 20.559], [1.528, 2.532, 22.676], [3.299, 6.584, 26.229], [8.227, 4.532, 24.674], [6.017, 1.394, 22.084], [0.803, 3.043, 26.138], [8.672, 6.41, 26.319], [6.959, 9.988, 24.618], [4.931, 1.521, 17.076], [5.837, 3.534, 15.436], [5.654, 5.041, 24.236], [2.86, 6.097, 20.875], [5.767, 1.328, 24.382], [4.705, 8.462, 22.121], [4.442, 8.266, 25.74], [2.132, 3.039, 24.612], [1.066, 2.32, 18.993], [2.955, 8.294, 24.325], [1.844, 9.99, 24.695], [2.581, 6.035, 15.993], [4.494, 1.08, 25.992], [10.012, 5.661, 19.677], [8.498, 4.739, 20.647], [9.864, 8.059, 25.896], [0.612, 6.47, 26.2], [9.691, 9.647, 22.232], [3.032, 4.832, 24.384], [4.27, 2.638, 22.382], [6.02, 1.77, 27.0], [5.035, 4.487, 22.356], [8.362, 9.203, 19.885], [8.89, 2.99, 26.7], [7.168, 6.358, 24.802], [8.151, 8.264, 21.812], [8.278, 0.9, 25.27], [6.782, 3.452, 22.493], [4.562, 4.967, 25.894], [8.086, 2.967, 19.543], [1.764, 10.188, 22.555], [4.469, 0.085, 21.819], [1.196, 1.087, 17.432], [3.718, 3.044, 26.063], [0.464, 8.248, 24.244], [5.592, 8.408, 23.996], [6.461, 1.958, 20.229], [5.791, 6.796, 26.176], [2.972, 1.176, 24.471], [1.926, 6.494, 24.631], [10.275, 1.198, 22.393], [7.518, 2.578, 17.479], [6.25, 4.323, 26.68], [2.946, 8.221, 21.028], [0.898, 8.424, 21.887], [0.85, 10.019, 15.018], [8.683, 4.078, 22.647], [7.079, 2.837, 25.76], [9.798, 1.752, 15.393], [8.37, 6.74, 18.609], [6.987, 6.076, 17.79], [2.066, 3.833, 17.673], [1.997, 2.003, 14.842], [9.374, 2.576, 23.69], [0.422, 6.189, 17.825], [9.197, 1.156, 18.823], [9.694, 9.266, 17.417], [8.954, 2.355, 21.304], [2.064, 8.68, 17.139], [0.981, 8.923, 19.679], [0.824, 1.082, 15.629], [3.721, 9.678, 18.931], [6.313, 2.149, 16.256], [1.209, 5.087, 20.402], [6.89, 0.998, 15.158], [7.137, 10.245, 22.595], [5.006, 9.612, 16.954], [2.963, 6.862, 18.897], [2.446, 8.562, 18.764], [4.63, 3.151, 18.918], [6.572, 4.641, 18.71], [1.372, 5.154, 16.739], [8.606, 10.052, 18.412], [7.109, 10.144, 17.619], [7.477, 5.645, 16.252], [4.324, 6.45, 22.379], [0.358, 4.539, 15.562], [2.881, 2.203, 19.8]]}, "run_times": ["melt and quench of 2 cells with the learned potential PET-MAD, 64 runs (174 atoms): 2,402 to 5,936 s each on 4 vCPUs (AMD EPYC, Intel Xeon).", "r²SCAN relaxation, 128 runs (174 atoms): 200 to 1,229 s each on 16 vCPUs (AMD EPYC, Intel Xeon).", "HSE06 single point, 3 runs (174 atoms): 1,116 to 1,695 s each on 16 vCPUs (Intel Xeon)."]}